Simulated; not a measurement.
{"formula": "Ca2IrPdP2", "space_group": "Pmc2_1", "property": "electric field gradients and quadrupole couplings", "method": {"name": "r²SCAN", "program": "dft", "known_error": "These runs use's own PAW data, which differ from the ground state's."}, "notes": ["The gradients are for atoms at rest. Vzz is the tensor's principal value of largest size. A coupling is the size of eQVzz/h, for the isotope's tabulated quadrupole moment Q (Stone, IAEA, INDC(NDS)-0833, 2021). A site's number counts its element's sites in the structure's order.", "Spin–orbit coupling is left out, which can move the gradients at and beside Ir. In our tests it moved some heavy elements' by next to nothing, and Bi's in Bi₂Se₃ by over half."], "structure": {"cell": {"a": 4.338, "b": 8.278, "c": 6.55}, "sites": [["Ca", "2a", 0, 0.0907, 0], ["Ca", "2a", 0, 0.3665, 0.4551], ["Ir", "2b", 0.5, 0.1563, 0.6857], ["Pd", "2b", 0.5, 0.333, 0.0871], ["P", "2b", 0.5, 0.1097, 0.3305], ["P", "2b", 0.5, 0.4198, 0.7554]], "relaxed_in": "r²SCAN", "starting_structure": "a calculated one, made by putting other elements into a structure from the Materials Project or the Crystallography Open Database and relaxing it with the learned potential PET-OMat"}, "values": {"sites": {"Ca1": {"Vzz_1e21_V_per_m2": -2.51, "asymmetry": 0.42, "isotope": "43Ca", "quadrupole_coupling_size_MHz": 2.48, "highest_NQR_line_MHz": 0.521}, "Ca2": {"Vzz_1e21_V_per_m2": 1.58, "asymmetry": 0.35, "isotope": "43Ca", "quadrupole_coupling_size_MHz": 1.56, "highest_NQR_line_MHz": 0.331}, "Ir": {"Vzz_1e21_V_per_m2": 28.5, "asymmetry": 0.65, "Vzz_axis": "along a", "isotope": "191Ir", "quadrupole_coupling_size_MHz": 562, "highest_NQR_line_MHz": 300}, "Pd": {"Vzz_1e21_V_per_m2": null}, "P1": {"Vzz_1e21_V_per_m2": 0.63, "asymmetry": 0.48}, "P2": {"Vzz_1e21_V_per_m2": -2.61, "asymmetry": 0.62}}}, "ground_state": {"method": "r²SCAN", "program": "dft", "energy_above_hull_meV_per_atom": 58, "magnetic_order": "none"}, "notes_on_the_results": {"notes": ["In 10²¹ V/m², Vzz comes out as +9.37 (asymmetry 0.62) at Pd. That isn't given as a value, since it's what is left of large parts that cancel, on which our codes have disagreed.", "By Löwdin's projections in the DFT code, Ir's d orbitals hold 8.13 electrons, and dxy + dx²−y² − (dxz + dyz)/2 − dz² is −0.39, with z along the axis of Vzz. These counts move charge from anions to cations, so they compare only between sites with like neighbours, and to about 0.03 electron. A positive imbalance makes Vzz more positive, but uneven p orbitals, which aren't counted, often outweigh it.", "The gradient at Ir is less sure than the known error says.", "At Ca1, Ca2, P1 and P2, a coarser mesh of k-points may change the gradient by up to a quarter, or by 0.04 × 10²¹ V/m² where it is small."]}, "run_times": {"this_property": ["r²SCAN single point with electric field gradients (12 atoms, 840 k-points): 1.7 min on 4 vCPUs (Intel Xeon).", "r²SCAN single point with electric field gradients on a coarser k-mesh as a check (12 atoms, 360 k-points): 72 s on 4 vCPUs (Intel Xeon).", "r²SCAN single point (12 atoms, 360 k-points): 61 s on 4 vCPUs (AMD EPYC).", "Together these used 16 vCPU-minutes."]}}